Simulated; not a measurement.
{"formula": "Ga8SbAs7", "space_group": "F-43m", "property": "point defect", "of": {"defect": "As on Sb's site"}, "method": {"name": "HSE06 supercell at one k-point, with the atoms relaxed from where r²SCAN left them after a search in PBEsol, and corrected for its size, with r²SCAN's changes of energy in a larger supercell of 128 atoms", "program": "VASP 6.6.1, with our DFT code for the band gap and the permittivities, and pydefect 0.10.1 for the correction", "known_error": "This sort of defect wasn't checked systematically, but donors' levels deeper than 0.1 eV were 0.3 eV from measured ones on average, and anion vacancies' 0.5 eV; those tests had no larger supercell and no relaxation in the hybrid."}, "notes": ["Charges from +2 to −2 were calculated, in a supercell of 64 atoms whose images lie 11.5 Å apart. There, at one mean-value k-point, away from Γ, VASP relaxed 13 defect structures with PBEsol, and then, with r²SCAN, the best at each charge that the defect held. A relaxation stops, often at its first step in the second functional, once it is predicted to gain under 4 meV more in the first or 8 meV in the second, and that gain is counted. One that runs out of steps may have up to 50 meV left. The size correction (after Kumagai and Oba) uses a static permittivity of 13.2, from our DFT code's perturbation theory with r²SCAN. That functional gives this crystal a direct gap of only 0.55 eV, so the permittivity is a rough one, from a coarse k-mesh that avoids the points of high symmetry.", "An electron that might trap itself beside it wasn't sought. Only the nearest neighbours are listed, so longer bonds may be left out.", "The remaining notes are on the crystal's structure and ground state.", "With spin–orbit coupling a gap in r²SCAN is usually too narrow, so it needn't be nearer the real one than the gap without."], "caution": "The crystal's structure or ground state is in some doubt; see the notes after the results.", "structure": {"cell": {"a": 11.455}, "sites": [["Ga", "16e", 0.1295, 0.1295, 0.1295], ["Ga", "16e", 0.6247, 0.6247, 0.6247], ["Sb", "4a", 0, 0, 0], ["As", "4b", 0.5, 0.5, 0.5], ["As", "24g", 0.0001, 0.25, 0.25]], "relaxed_in": "r²SCAN", "starting_structure": "an ordered model of a disordered alloy, made by putting other elements into a structure from the Materials Project or the Crystallography Open Database and relaxing it with the learned potential PET-OMat"}, "values": {"host_band_gap_eV": 0.91, "stable_charges": [0], "transition_levels": []}, "ground_state": {"method": "r²SCAN", "program": "our DFT code", "energy_above_hull_meV_per_atom": 18, "magnetic_order": "none"}, "notes_on_the_results": {"notes": ["VASP then relaxed the perfect cell and one of the defect's structures in HSE06, on the same lattice. The perfect cell's atoms hardly moved. The valence-band top is the perfect cell's highest level, moved by r²SCAN's step from its k-point to the true top, and the gap of 0.9 eV is HSE06's by our DFT code. These values leave out spin–orbit coupling, which narrows the ground state's gap by 0.14 eV.", "With r²SCAN, VASP also relaxed the states that are stable or nearly so in a larger supercell, of 128 atoms whose images lie 16.2 Å apart, and corrected them likewise. That changed their energies by −0.01 eV at 0. HSE06 wasn't run in that cell, and its energies at those charges are given the same changes.", "The defect is neutral at every Fermi level, with no level found in the gap. No positive state was found to be stable in the gap. No negative state was found to be stable in the gap.", "Counting from the valence-band top, the study from r²SCAN's energies, in the same gap, has no level in the gap.", "At a charge of 0, it has 4 Ga at 2.44 Å, where Sb had 4 Ga at 2.57 Å.", "The defect's own relaxation in HSE06 gained 0.00 eV at 0.", "The remaining notes are on the crystal's structure and ground state.", "Without spin–orbit coupling, a narrow gap in r²SCAN of a compound of Sb, Te, Hg or Tl can be too wide as well as too narrow."]}, "run_times": {"this_property": ["Our DFT code, r²SCAN single point (16 atoms, 3×3×3 k-mesh): 9 s on 4 vCPUs (Intel Xeon Platinum 8488C).", "Our DFT code, HSE06 single point (16 atoms, 4×4×4 k-mesh): 40 s on 16 vCPUs (AMD EPYC).", "Our DFT code, r²SCAN single point with band energies (16 atoms, 4×4×4 k-mesh, bands at 4 k-points): 15 s on 4 vCPUs (Intel Xeon 6975P-C).", "Our DFT code, r²SCAN DFPT permittivity and Born charges with their ground state (16 atoms, 3×3×3 k-mesh): 7.4 min on 4 vCPUs (Intel Xeon Platinum 8175M).", "Our DFT code, r²SCAN DFPT Γ-point phonons with their ground state (16 atoms, 3×3×3 k-mesh): 15 min on 16 vCPUs (AMD EPYC).", "pydefect, finite-size charge corrections, 12 runs: 2 to 3 s each on 4 vCPUs (AMD EPYC), summing to 25 s.", "Its runs, timed or not, include those on the perfect crystal, and the semilocal search for the defect's structures."]}}